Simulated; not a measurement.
{"material": "A free film of wurtzite (P6₃mc) GaN with (11-20) faces, 10 layers of cations thick, with its lattice free, bare", "series": ["A free film of wurtzite (P6₃mc) GaN with (11-20) faces, 10 layers of cations thick, bare. What changes is the strain.", "A free film of a compound in the phase wurtzite (P6₃mc) with (11-20) faces, 10 layers of cations thick, with its lattice free, bare. What changes is the compound."], "method": "Plane-wave PAW DFT in VASP 6.6.1, with static nuclei and a 600 eV cutoff, on a neutral periodic film of Ga20N20 with 14 Å of vacuum and a dipole correction. It was cut from the crystal's r²SCAN+rVV10 structure (indexed on a cell of 3.185, 3.185 and 5.188 Å at 90.0°, 90.0° and 120.0°), with a face of 5.188 × 5.516 Å at 90.0°. Energies are on a 2×3 k-mesh that is shifted off Γ. Levels are on a 4×4 one with Γ, which can miss a band's edge, and so are HSE06's energies, as differences from r²SCAN+rVV10's. One-shot HSE06 is HSE06's energy and levels on r²SCAN+rVV10's orbitals, without self-consistency. There is no vibrational energy, substrate or electrode. It began as the film that was found at that lattice with the help of the learned potential PET-MAD, whose search is in its own record, and r²SCAN+rVV10 then relaxed its atoms and its face's cell, with steps from PET-MAD. Areas are those before that, and its bonds are compared with the crystal's with that strain undone. Every atom was free, with no symmetry. The other functionals' values are single points on that structure and on its crystal's. By our own marks, a film keeps its phase if at most a twentieth of its middle layers' bonds break, as few are new, and as vectors they lie within 0.28 Å of the crystal's on average. A bond that moves by over 1.2 Å counts as broken.", "known_errors": ["r²SCAN+rVV10's bare surface energies, as means over Wulff shapes, against 17 measured on oxides, nearly all by calorimetry on powders: 28% off on average (our mark is 25%), and 7 are too large in size; the changes between them are 79% off (mark 50%), and 37 of 49 go the right way. This missed our marks. The measurements disagree too: monoclinic ZrO2 has 3.45 J/m² by its heat of solution (Radha et al., 2009), and 1.93 by that of adsorbing water (Drazin and Castro, 2015).", "r²SCAN+rVV10's shifts of the outer atoms, against 18 from diffraction on TiO2, Al2O3, MgO and ZnO: 64% off on average (our mark is 40%), and 12 are too large in size; 16 of 18 have the right sign. This missed our marks.", "The crystals' ionisation energies in HSE06, one-shot or self-consistent, against 9 from photoemission on oxides and GaN: 7% off on average (our mark is 10%), and 3 are too large in size; the changes between them are 71% off (mark 50%), and 24 of 27 go the right way. This missed our marks.", "A search with twice the effort, from another seed, found a lower form, by over 0.02 J/m², in 0 of 40 bare films that keep their phase. The largest gain was 0.00 J/m², or 0% of their mean surface energy.", "The records give the forms so found, but a film with no such start may have missed as much.", "In PBEsol, Quantum ESPRESSO's energies for each area differ from VASP's by 1.1% on average, in 82 of our bare films.", "On average over the 22 of our bare GaN films that had both, one-shot HSE06 differs from self-consistent HSE06 by 0.2% in the energy for each area, +0.15 eV (+2.4%) in the ionisation energy and -0.00 eV (-0.1%) in the gap."], "thickness_at_the_crystal's_density_nm": 1.59, "r²SCAN+rVV10_phase": "Of the 48 bonds that its middle has as cut, it has broken 0, and it has made 0 new. As vectors they lie 0.01 Å from the crystal's. The coordination there is 4.0. So it keeps its phase.", "energies": {"about": "The film's energy over that of its crystal, for the area of its two faces, so it's their mean.", "surface_energy_J_per_m2": {"r²SCAN+rVV10": 2.191, "r²SCAN": 1.958, "PBEsol": 1.863, "LDA": 2.053, "one-shot HSE06": 1.872, "spread_as_percent_of_the_main_value": 15}, "the_compound's_usual_phase": "wurtzite (P6₃mc)", "the_film's_energy_over_that_phase's_crystal_meV_per_cation": {"r²SCAN+rVV10": 391.5, "r²SCAN": 349.8, "PBEsol": 332.8, "LDA": 366.8, "one-shot HSE06": 334.4}}, "r²SCAN+rVV10_stress": {"principal_strains_percent": [0.34, 0.27], "energy_gained_by_freeing_the_lattice_meV_per_cation": 0.0}, "r²SCAN+rVV10_polarisation": {"cations'_mean_shift_against_the_anions_along_x_y_and_the_normal_A": {"in_the_crystal": [0.64, 0.0, 0.0], "in_the_film's_middle": [0.641, 0.0, 0.0]}, "about_that_shift": "The film's is the crystal's, plus the mean change in each middle cation's offset from the centre of the 5 anions that are its nearest in the unstrained crystal.", "that_shift_in_the_middle_along_the_crystal's_as_percent_of_it": 100}, "levels_eV": {"the_top's_vacuum_over_the_bottom's": {"r²SCAN+rVV10": 0.0, "r²SCAN": 0.0, "PBEsol": 0.0, "LDA": 0.0}, "about_the_edges": "Against the vacuum beside each face. The film's own edges are its last filled and first empty levels, wherever in the film they lie. The crystal's edges are those of the bulk, placed by the mean potential at the middle layers' cations, so they leave out surface states and confinement.", "the_film's_own_edges": {"r²SCAN+rVV10": {"top": {"ionisation_energy": 6.11, "electron_affinity": 3.95}, "bottom": {"ionisation_energy": 6.1, "electron_affinity": 3.94}, "gap": 2.16}, "one-shot HSE06": {"top": {"ionisation_energy": 6.66, "electron_affinity": 3.63}, "bottom": {"ionisation_energy": 6.66, "electron_affinity": 3.63}, "gap": 3.03}}, "the_crystal's_edges": {"r²SCAN+rVV10": {"top": {"ionisation_energy": 6.09, "electron_affinity": 3.81}, "bottom": {"ionisation_energy": 6.09, "electron_affinity": 3.8}, "gap": 2.28}, "one-shot HSE06": {"top": {"ionisation_energy": 6.64, "electron_affinity": 3.48}, "bottom": {"ionisation_energy": 6.63, "electron_affinity": 3.48}, "gap": 3.16}}}, "r²SCAN+rVV10_structure": {"about": "Coordinations are Hoppe's effective ones, with their weighted bond lengths. An anion's charge is Bader's, with its hydrogens'. A face's anions are those down to 1.2 Å under its outer layer of cations.", "space_group_within_0.05_A": "Pca2_1", "its_cut_leaves_two_like_faces": true, "the_crystal": {"coordination": 4.0, "bond_A": 1.949, "bader_charge_e": 1.62, "anions": ["2 N on 4 cations at 1.95 Å, -1.62 e"]}, "layers_of_cations_from_the_top": {"coordination": [3.0, 4.0, 4.0, 4.0, 4.0, 4.0, 4.0, 4.0, 4.0, 3.0], "bond_A": [1.869, 1.947, 1.957, 1.95, 1.951, 1.951, 1.95, 1.957, 1.947, 1.869], "bader_charge_e": [1.52, 1.62, 1.61, 1.62, 1.62, 1.62, 1.62, 1.61, 1.62, 1.52]}, "spacings_between_them_A": [1.33, 1.655, 1.569, 1.595, 1.585, 1.595, 1.569, 1.655, 1.33], "their_changes_from_the_crystal's_percent": [-16.4, 3.9, -1.4, 0.2, -0.5, 0.2, -1.4, 4.0, -16.5], "each_face's_anions_and_any_foreign_ones_inside": {"top": ["2 N on 3 cations at 1.87 Å, -1.53 e"], "bottom": ["2 N on 3 cations at 1.87 Å, -1.53 e"]}, "cell_A": [[5.203, 0.0, 0.0], [0.0, 5.535, 0.0], [0.0, 0.0, 28.3]], "fractional_positions": {"N": "0.8733 0.1682 0.7529; 0.3733 0.8316 0.7529; 0.8759 0.6657 0.6969; 0.3759 0.3341 0.6969; 0.8784 0.1678 0.6405; 0.3784 0.8320 0.6405; 0.8778 0.6660 0.5841; 0.3779 0.3338 0.5841; 0.8786 0.1662 0.5280; 0.3786 0.8335 0.5280; 0.8792 0.6662 0.4719; 0.3792 0.3336 0.4719; 0.3794 0.8338 0.4159; 0.8794 0.1660 0.4159; 0.3807 0.3320 0.3595; 0.8807 0.6677 0.3595; 0.8786 0.1657 0.3031; 0.3786 0.8340 0.3031; 0.3760 0.3315 0.2471; 0.8760 0.6682 0.2471", "Ga": "0.0243 0.8666 0.7453; 0.5243 0.1332 0.7453; 0.0003 0.3361 0.6983; 0.5003 0.6637 0.6983; 0.0017 0.8344 0.6398; 0.5017 0.1654 0.6398; 0.0014 0.3334 0.5844; 0.5014 0.6664 0.5844; 0.0024 0.8337 0.5280; 0.5024 0.1661 0.5280; 0.0030 0.3337 0.4720; 0.5030 0.6661 0.4720; 0.5031 0.1664 0.4156; 0.0031 0.8333 0.4156; 0.5040 0.6654 0.3602; 0.0040 0.3343 0.3602; 0.5030 0.1637 0.3017; 0.0030 0.8360 0.3017; 0.5269 0.6332 0.2547; 0.0269 0.3666 0.2547"}}, "run_times": ["a crystal's r²SCAN+rVV10 relaxation in VASP, with steps from PET-MAD (4 atoms): 391 s on 8 vCPUs (AMD EPYC).", "a search of the faces with the learned potential PET-MAD, 2 runs (40 atoms): 118 to 151 s each on 16 vCPUs (AMD EPYC).", "a film's r²SCAN+rVV10 relaxation in VASP, with steps from PET-MAD, 2 runs (40 atoms): 979 to 1,144 s each on 16 vCPUs (AMD EPYC).", "a film's single points in VASP, in r²SCAN+rVV10, r²SCAN, PBEsol and the LDA, with Bader's charges by critic2 (40 atoms): 1,492 s on 16 vCPUs (AMD EPYC).", "a film's one-shot HSE06 single point in VASP, after one in r²SCAN+rVV10 (40 atoms): 1,443 s on 16 vCPUs (Intel Xeon).", "a crystal's single points in VASP, in r²SCAN+rVV10, r²SCAN, PBEsol and the LDA, with Bader's charges by critic2, 2 runs (4 atoms): 211 to 286 s each on 8 vCPUs (AMD EPYC).", "a crystal's one-shot HSE06 single point in VASP, after one in r²SCAN+rVV10, 2 runs (4 atoms): 320 to 599 s each on 8 vCPUs (AMD EPYC)."]}